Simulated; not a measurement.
{"formula": "Li8TaNb7O24", "space_group": "R3", "property": "surface energy and band edges", "of": {"face": "(1 0 -1 1)", "terminations": ["4 Li, with 4 O at 0.35 Å, 4 O at 1.81 Å and TaNb3 at 2.11 Å beneath it as cut", "4 O, with 4 Nb at 0.64 Å beneath it as cut"]}, "method": {"name": "r²SCAN on a slab", "program": "dft"}, "notes": ["The cut breaks 21.3 Li–O (2.05 to 2.25 Å) and 7.1 Nb–O (2.11 to 2.14 Å) bonds per nm², for the two new faces together.", "The slab's two sides differ, so its energy and stress are their means, and any pair of numbers is in the order of the terminations.", "The slab is bare and stoichiometric. A learned potential (PET-OMat) chose its cut.", "The values leave out spin–orbit coupling.", "The remaining notes are on the crystal's structure and ground state.", "In a wide-gap oxide of Ti, V, Nb, Ta, Mo or W, the gap in r²SCAN is typically 0 to 15% below the measured edge of absorption, by our tests."], "caution": "Some of these results are doubtful; see the notes after them.", "structure": {"cell": {"a": 10.274, "c": 13.874}, "sites": [["Li", "3a", 0, 0, 0], ["Li", "3a", 0, 0, 0.4978], ["Li", "9b", 0.0001, 0.4999, 0.4984], ["Li", "9b", 0.1666, 0.8326, 0.3323], ["Ta", "3a", 0, 0, 0.7836], ["Nb", "3a", 0, 0, 0.2802], ["Nb", "9b", 0.0021, 0.5017, 0.281], ["Nb", "9b", 0.1666, 0.8334, 0.1135], ["O", "9b", 0.0222, 0.1717, 0.2171], ["O", "9b", 0.022, 0.3508, 0.7168], ["O", "9b", 0.0225, 0.6721, 0.2174], ["O", "9b", 0.0237, 0.8515, 0.7173], ["O", "9b", 0.1494, 0.4777, 0.217], ["O", "9b", 0.1497, 0.6719, 0.7173], ["O", "9b", 0.1616, 0.0185, 0.8834], ["O", "9b", 0.1615, 0.1445, 0.3839]], "relaxed_in": "r²SCAN", "starting_structure": "an ordered model of a disordered alloy, made by putting other elements into a structure from the Materials Project or the Crystallography Open Database and relaxing it with the learned potential PET-OMat", "slab": {"atoms": 120, "thickness_A": 22.5, "surface_cell": {"a": 7.52, "b": 7.52, "gamma": 93.8}}}, "values": {"mean_surface_energy_J_per_m2": null, "ionisation_energy_eV": null, "electron_affinity_eV": null}, "ground_state": {"method": "r²SCAN", "program": "dft", "energy_above_hull_meV_per_atom": 0, "magnetic_order": "none"}, "notes_on_the_results": {"notes": ["As cut, the slab has an electric field inside, from a polar cut or from charge that passes between its sides, and it wasn't relaxed. Another termination of this face needn't have one. Such a field tilts a slab's levels, and makes its energy depend on its thickness. So its figures are unreliable, and none is given as a value."], "on_the_method": {"known_error": "None applies, since it gives no value."}}, "run_times": {"this_property": ["The learned potential PET-OMat, first guess at the structure, which DFT may not use (40 atoms): 31 s on 4 vCPUs (AMD EPYC).", "The learned potential PET-OMat, screening and relaxations of candidate slabs, 8 runs: from 11 s (at most 128 atoms) to 12 min (at most 200 atoms, 6 faces) on 16 vCPUs, summing to 40 min.", "r²SCAN single point, 24 runs: from 19 s (40 atoms, 48 k-points) to 11 min (120 atoms, 64 k-points, cell with vacuum) on 16 vCPUs (AMD EPYC), summing to 70 min.", "r²SCAN single point, 4 runs (40 atoms): from 33 s to 44 s (both of those: 36 k-points) on 4 vCPUs (AMD EPYC), summing to 2.5 min.", "r²SCAN single point, 2 runs (240 atoms, 32 k-points, cell with vacuum): 11 to 14 min each on 32 vCPUs (AMD EPYC).", "r²SCAN relaxation in a fixed cell, 6 runs (cell with vacuum): from 2.3 min (160 atoms, 4 k-points, 8 steps) to 5.0 min (240 atoms, 4 k-points, 10 steps) on 16 vCPUs (AMD EPYC), summing to 21 min.", "r²SCAN single point with band energies, 3 runs (cell with vacuum): from 3.5 min (160 atoms, 6 k-points, bands at 17 k-points) to 7.5 min (240 atoms, 4 k-points, bands at 14 k-points) on 16 vCPUs (AMD EPYC), summing to 17 min.", "r²SCAN single point with band energies (40 atoms, 3×3×3 k-mesh, bands at 1 k-point): 15 s on 4 vCPUs (AMD EPYC).", "HSE06 single point with band energies (40 atoms, 3×3×3 k-mesh, bands at 3 k-points): 1.9 min on 16 vCPUs (AMD EPYC).", "HSE06 single point, 3 runs (cell with vacuum): from 41 min (120 atoms, 4 k-points) to 72 min (160 atoms, 2 k-points) on 32 vCPUs, summing to 2.7 h.", "Together these used 139 vCPU-hours.", "These runs were for 8 cuts of its faces together."]}}